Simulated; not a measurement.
{"formula": "LaYbS3", "space_group": "Pnma", "property": "band gap", "method": {"name": "HSE06, without phonons or spin–orbit coupling", "program": "dft", "known_error": "We have no test on such magnets, and in our tests on 44 magnetic insulators of 3d metals HSE06 missed the measured gap by 0.7 eV on average."}, "notes": ["Whether the gap is direct is judged in the zone of the magnetic cell, which is twice as large as the crystal's primitive cell and folds its bands.", "HSE06 with spin–orbit coupling isn't set up here for magnets.", "Spin–orbit coupling, which is left out, splits a partly filled f shell, and may change this gap markedly.", "The remaining notes are on the crystal's structure and ground state.", "r²SCAN binds trivalent Yb too weakly, by about 0.6 eV for each Yb atom beyond its usual error, and divalent YbCl₂ by 0.4, in our tests against measurement. It also puts Yb's filled 4f levels too high, which narrows the gap of a compound of divalent Yb or closes it.", "The ground state's band edges weren't searched for again with spin–orbit coupling, so its gap with that may be too wide. The ground state's two gaps alone don't show whether spin–orbit coupling has inverted the bands.", "r²SCAN can choose the wrong magnetic order, or give one to a crystal that really has none."], "caution": "The crystal's structure or ground state is in some doubt; see the notes after the results.", "values": {"band_gap_eV": 2.08, "gap_type": "direct", "least_direct_gap_eV": 2.08, "band_gap_with_spin_orbit_eV": null, "sizes_of_the_largest_moments_within_atomic_spheres_μB": {"Yb": 0.97}}, "structure": {"cell": {"a": 7.418, "b": 9.958, "c": 6.665}, "sites": [["La", "4c", 0.0939, 0.25, 0.463], ["Yb", "4a", 0, 0, 0], ["S", "4c", 0.4531, 0.25, 0.6326], ["S", "8d", 0.1873, 0.5678, 0.6766]], "relaxed_in": "r²SCAN", "starting_structure": "a calculated one from the Materials Project"}, "ground_state": {"method": "r²SCAN", "program": "dft", "energy_above_hull_meV_per_atom": 67, "band_gap_eV": 0.07, "band_gap_with_spin_orbit_eV": 0.06, "magnetic_order": "antiferromagnetic", "kind_of_order_is_decided_in_this_method": false}, "notes_on_the_results": {"notes": ["The remaining notes are on the crystal's structure and ground state.", "The crystal's relaxation began in space group Pna2_1 with 20 atoms in the primitive cell, and ended within 0.03 Å of the higher symmetry of space group Pnma.", "Another structure of this formula, a measured one (COD 1532896) in space group Cmcm, lies 15 meV per atom below the crystal.", "The magnetic order is undecided, since the lowest states are too close to rank with confidence."]}, "run_times": {"this_property": ["HSE06 single point with band energies, 2 runs (40 atoms, 6 k-points, spin-polarised): 53 min (bands at 7 k-points) and 57 min (bands at 5 k-points) on 32 vCPUs (AMD EPYC)."]}}